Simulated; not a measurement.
{"material": "amorphous B₃₇Si₃₂Y₃₁ oxynitride with 50% N", "nominal_atomic_percent": {"B": 15.89, "N": 28.52, "O": 28.52, "Si": 13.75, "Y": 13.32}, "how_its_cells_were_made": "The learned potential PET-MAD-S 1.6 cooled 6 melts of about 100 atoms (starting temperature 3900 to 4500 K) at 110 to 120 K/ps, with its pressure corrected to DFT's, to 45% of their starting temperature, and then to 300 K in a few ps. VASP, in r²SCAN+rVV10 without spin, then relaxed each glass's atoms and volume at 0 K. Springs kept the hot anions from pairing. So fast a quench leaves more disorder than a real glass has, and the composition may really crystallise or unmix.", "caution": "Some of these results are doubtful; see the notes after them.", "cell": "Number 3 of 6. One cell's values scatter about the glass's.", "atoms_in_the_cell": {"B": 15, "N": 28, "O": 28, "Si": 14, "Y": 13}, "structure": {"method": "A learned potential's quench, last relaxed in r²SCAN+rVV10 by our DFT code.", "cubic_cell_side_angstrom": 10.584, "positions_angstrom": {"B": [[0.83, 2.1, 8.99], [1.55, 6.28, 5.4], [2.46, 1.59, 3.23], [7.74, 6.05, 1.5], [8.61, 7.63, 1.74], [10.4, 3.95, 5.83], [7.36, 4.96, 10.05], [4.15, 5.16, 7.46], [2.87, 7.54, 7.94], [2.19, 0.96, 7.2], [4.73, 0.43, 3.06], [1.83, 8.24, 4.21], [0.03, 9.71, 4.23], [9.21, 8.9, 6.05], [4.51, 7.42, 4.29]], "N": [[7.44, 3.52, 7.24], [8.54, 5.24, 9.23], [3.29, 8.21, 4.17], [5.57, 7.77, 5.27], [9.5, 8.74, 1.81], [2.16, 1.57, 8.55], [3.39, 0.7, 3.58], [4.44, 3.82, 4.13], [9.47, 9.12, 7.4], [1.21, 9.45, 3.68], [0.93, 7.21, 4.72], [7.66, 2.36, 9.96], [3.5, 8.79, 7.95], [3.41, 1.4, 6.53], [4.81, 0.36, 1.63], [7.5, 4.82, 0.93], [9.57, 2.6, 2.3], [5.33, 2.01, 8.46], [9.8, 4.98, 6.62], [5.63, 10.07, 9.67], [0.3, 4.8, 1.75], [8.63, 10.23, 10.28], [1.63, 2.59, 3.23], [3.44, 3.96, 7.75], [9.5, 9.91, 4.94], [8.06, 6.78, 2.73], [10.23, 1.29, 8.81], [6.04, 4.5, 9.57]], "O": [[8.04, 7.15, 0.54], [3.59, 6.28, 8.19], [2.62, 5.46, 2.74], [1.54, 7.37, 7.86], [4.47, 8.36, 0.81], [1.28, 7.4, 1.59], [2.38, 5.69, 10.58], [4.69, 4.69, 1.47], [1.24, 9.67, 0.42], [5.69, 9.96, 7.26], [0.47, 2.83, 6.24], [5.6, 10.51, 4.04], [5.13, 5.36, 6.55], [7.45, 6.37, 7.19], [8.4, 1.95, 4.82], [8.45, 7.9, 5.43], [4.87, 6.46, 3.36], [6.88, 9.23, 1.53], [1.28, 0.09, 6.69], [7.72, 0.7, 8.0], [7.15, 5.38, 4.93], [5.9, 7.58, 8.94], [10.39, 7.82, 9.91], [6.9, 2.61, 2.94], [0.75, 3.38, 9.49], [2.09, 5.32, 6.02], [10.48, 4.22, 4.4], [8.22, 0.35, 2.61]], "Si": [[8.39, 9.98, 1.28], [5.48, 9.68, 0.74], [6.33, 6.38, 5.95], [1.64, 5.76, 1.47], [6.66, 3.16, 8.69], [6.14, 0.51, 8.4], [8.35, 4.92, 7.53], [4.18, 5.01, 3.0], [0.24, 3.53, 2.88], [5.09, 8.9, 8.49], [3.7, 2.32, 7.99], [8.65, 1.05, 9.4], [8.36, 1.9, 3.19], [0.27, 8.41, 0.76]], "Y": [[7.25, 9.0, 3.94], [4.61, 6.18, 10.38], [9.53, 3.7, 0.26], [8.32, 7.77, 8.93], [2.81, 9.45, 1.98], [9.64, 1.04, 6.51], [1.46, 5.15, 8.41], [9.31, 6.16, 4.51], [2.7, 3.24, 5.28], [5.98, 2.99, 1.05], [6.45, 3.34, 5.06], [0.77, 9.5, 8.6], [4.0, 9.89, 5.64]]}}, "density": {"method": "The volume that VASP's r²SCAN+rVV10 gave after the learned potential's quench.", "known_error": "It was 4% from the measured density (root mean square) in 45 oxide glasses and dense films.", "g_per_cm3": 3.57}, "thermal_conductivity": {"method": "Calculated by the harmonic theory of Allen and Feldman, in r²SCAN+rVV10 without spin, by our plane-wave PAW DFT code. That relaxed the cell's atoms again at its volume, to 0.003 eV/Å, and found its force constants by perturbation theory, at 500 eV and Γ. They were interpolated to 4×4×4 wavevectors, with the long-ranged forces of the Born charges. A mode's diffusivity sums its couplings to the others by the heat flux, and we gave that sum's delta function a Gaussian's standard deviation of 1.6 meV, which is four spacings of the lower half of the modes. The modes have Bose–Einstein statistics, and the structure is frozen at every temperature. Anharmonicity, the long free paths of sound waves, any electrons' heat and a film's interfaces are left out.", "known_error": "It usually reads low, and it failed its check on films. For about 55 bulk oxide glasses at room temperature, it gave a median 0.8 of the measured value, and 0.65 to 1.1 for eight in ten. About a quarter of those were measured as diffusivities, which we multiplied by our own heat capacities. For 19 oxide and nitride films the median was 0.8 too, but that range was 0.5 to 1.6, and it predicted the changes between one laboratory's films no better than assuming none. In–Zn and In–Ga–Zn oxides read 0.45 to 0.75, and no oxide of Hf or Zr could be checked. Other temperatures are nearly unchecked, and the cold values can be much lower still, as Si₃N₄'s was at 100 K.", "at_300_k_w_per_m_k": 0.736, "along_x_y_and_z_at_300_k_w_per_m_k": [0.777, 0.778, 0.653], "by_temperature_w_per_m_k": {"100 K": 0.365, "150 K": 0.509, "200 K": 0.609, "250 K": 0.682, "300 K": 0.736, "400 K": 0.808, "500 K": 0.852, "600 K": 0.881}}, "dielectric_response": {"method": "Perturbation theory in r²SCAN+rVV10 by our DFT code, on a shifted 2×2×2 mesh, with the ions' part from the harmonic modes at Γ. One soft mode can dominate that part in a cell.", "known_error": "These weren't themselves checked against measurements. In 356 oxide cells both constants were a median 2% above those of a method in VASP, whose static constant erred by about 25% against measured oxides. That one was 1.6 to 1.8 times too high for five of nine films with much La or Zr, and only 0.4 to 0.6 of the four highest measured constants, those of Nb₂O₅, SrTa₂O₆, LaLuO₃ and a bismuth borate.", "electronic_dielectric_constant": 3.71, "static_dielectric_constant": 10.7, "mean_born_charges_e": {"B": 2.0, "N": -2.37, "O": -2.07, "Si": 3.26, "Y": 3.73}}, "notes_on_the_results": {"caution": ["In this cell, as last relaxed in r²SCAN+rVV10 by our DFT code, boron has only two neighbours within 2 Å at 3 of 15 sites. The learned potential's fast quench often leaves such atoms, which a real glass needn't have. In r²SCAN+rVV10, cells with them typically have a harmonic mode at 1,800 to 2,100 cm⁻¹, which cells without them lack."]}, "run_times": ["r²SCAN+rVV10 relaxation, perturbation theory with a field and Allen–Feldman sums in our DFT code (98 atoms): 339 s on 16 vCPUs (AMD EPYC)."]}